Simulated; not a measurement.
{"formula": "C7H7CuINO", "space_group": "P2_12_12_1", "property": "orbital make-up of the electronic states", "method": {"name": "r²SCAN+rVV10, with Löwdin's projections of the states", "program": "our DFT code", "known_error": "In our tests on 61 crystals, our DFT code and VASP agreed within 0.05 eV on a centre and 1 point on a share nine times in ten, but another choice of orbitals often changes a share by 10 to 60% of itself, and typically moves a centre by 0.1 eV, or by 0.3 for an early metal's d and 0.7 for a metal's p."}, "notes": ["Our DFT code projects the states on free atoms' orbitals, made orthogonal by Löwdin's method, and our own script averages over energy, so counts and shares are approximate.", "A shell's centre is the mean energy of the middle 80% of its filled states, over all its element's atoms, and its marks are the means around their 10% and 90% points. Its count includes its share of the bonds, so a formally empty shell has one too.", "What a shell has below the lowest energy that is counted, as in the 2s bands of N, O and F, is left out, so its count can be short.", "Energies are from the valence-band top, and states are counted down to −12 eV. A shell may have gaps between its marks, so its centre is a mean and needn't be a level. Weight in a distant band can pull a mark far out, and the centre too.", "The shares of the highest filled and the lowest empty state are means over any states that are degenerate with them. Those within 0.3 eV can differ, since a flatter band nearby can outweigh that state.", "The rest of the states lies in shells that aren't named, such as most elements' outer s, or in no orbital, as between the atoms. Most metals' empty p shells aren't projected on, so their neighbours' counts and shares take in part of that weight.", "These states are calculated without spin–orbit coupling, which would split I 5p.", "The remaining notes are on the crystal's structure and ground state.", "r²SCAN binds monovalent Cu in halides too weakly against divalent Cu and the metal, by 0.3 to 0.5 eV for each Cu atom in our tests against measurement. So it makes the real CuCl, CuBr and CuI unstable, and halides with less Cu too stable.", "r²SCAN+rVV10 puts Cu's and Ag's filled d levels too high, so such a compound's gap is typically 0.6 to 1.1 eV too narrow, and can close."], "caution": "The crystal's structure or ground state is in some doubt; see the notes after the results.", "values": {"filled_shells": {"N 2p": {"electrons_per_atom": 3.2, "centre_eV": -5.91, "lower_mark_eV": -8.8, "upper_mark_eV": -3.2}, "H 1s": {"electrons_per_atom": 0.6, "centre_eV": -6.97, "lower_mark_eV": -9.7, "upper_mark_eV": -5.1}, "Cu 3d": {"electrons_per_atom": 9.8, "centre_eV": -1.56, "lower_mark_eV": -3.5, "upper_mark_eV": -0.6}, "C 2p": {"electrons_per_atom": 2.5, "centre_eV": -6.49, "lower_mark_eV": -9.5, "upper_mark_eV": -3.2}, "O 2p": {"electrons_per_atom": 4.5, "centre_eV": -5.2, "lower_mark_eV": -8.5, "upper_mark_eV": -2.4}, "I 5p": {"electrons_per_atom": 5.5, "centre_eV": -3.11, "lower_mark_eV": -4.8, "upper_mark_eV": -0.7}}, "shares_within_0.3_eV_of_the_valence_band_top_percent": {"I 5p": 50, "Cu 3d": 46, "C 2p": 1, "the rest": 1}, "shares_within_0.3_eV_of_the_conduction_band_bottom_percent": {"C 2p": 59, "O 2p": 16, "N 2p": 16, "Cu 3d": 2, "H 1s": 2, "I 5p": 1, "the rest": 3}, "shares_of_the_highest_filled_state_percent": {"I 5p": 56, "Cu 3d": 43, "the rest": 1}, "shares_of_the_lowest_empty_state_percent": {"C 2p": 61, "O 2p": 16, "N 2p": 14, "H 1s": 3, "Cu 3d": 2, "I 5p": 1, "the rest": 3}}, "structure": {"cell": {"a": 3.95, "b": 8.152, "c": 25.823}, "sites": [["N", "4a", -0.0277, 0.069, 0.0928], ["H", "4a", 0.1634, 0.1697, 0.3841], ["H", "4a", 0.1704, 0.0173, 0.3017], ["H", "4a", 0.2707, 0.3862, 0.4484], ["H", "4a", 0.1488, -0.032, 0.7088], ["H", "4a", 0.1873, 0.4943, 0.1587], ["H", "4a", 0.2781, 0.7669, 0.6402], ["H", "4a", 0.2826, 0.5493, 0.7264], ["Cu", "4a", -0.0688, 0.2333, 0.0354], ["C", "4a", 0.1356, 0.4138, 0.4129], ["C", "4a", -0.074, 0.7929, 0.1236], ["C", "4a", 0.1049, 0.5312, 0.1975], ["C", "4a", 0.106, 0.832, 0.1684], ["C", "4a", 0.2912, 0.0058, 0.675], ["C", "4a", 0.1373, 0.1073, 0.1368], ["C", "4a", 0.2057, 0.7054, 0.2073], ["O", "4a", 0.1237, 0.2554, 0.7448], ["I", "4a", -0.0608, 0.055, 0.9511]], "relaxed_in": "r²SCAN+rVV10", "starting_structure": "a measured one from the Crystallography Open Database"}, "ground_state": {"method": "r²SCAN+rVV10", "program": "our DFT code", "energy_above_hull_meV_per_atom": 218, "magnetic_order": "none"}, "notes_on_the_results": {"notes": ["The remaining notes are on the crystal's structure and ground state.", "The crystal's relaxation moved far from the starting structure.", "Its volume ends 8% smaller than in the measured structure from which it began. The calculation leaves out thermal and zero-point expansion."]}, "run_times": {"this_property": ["Our DFT code, r²SCAN+rVV10 single point with density of states (72 atoms, 96 k-points, 294-point k-mesh for the density of states): 7.6 min on 16 vCPUs (AMD EPYC)."]}}